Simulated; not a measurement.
{"formula": "Mg2Ag5Al3", "space_group": "C2/m", "property": "plasma frequency and Fermi velocity", "method": {"name": "r²SCAN", "program": "The DFT code and BoltzTraP2 26.3.1", "known_error": "In our tests on 28 metals, its plasma frequencies missed the measured ones by 13% in the median and were mostly too high, most of all in the magnets Fe and FeSn, at 1.7 and 2.6 times the measured."}, "notes": ["BoltzTraP2 interpolated the bands from 2431 irreducible k-points. The sums over the Fermi surface are at 300 K, without spin–orbit coupling. The plasma frequency is Drude's, unscreened. All electrons are taken to have one mean free path λ, which isn't calculated. Correlations that make electrons heavier are left out."], "structure": {"cell": {"a": 9.657, "b": 4.4, "c": 8.469, "beta": 90.71}, "sites": [["Mg", "4i", 0.4519, 0, 0.7793], ["Ag", "2a", 0, 0, 0], ["Ag", "4i", 0.1679, 0, 0.7478], ["Ag", "4i", 0.3391, 0, 0.4649], ["Al", "2c", 0, 0, 0.5], ["Al", "4i", 0.2622, 0, 0.0962]], "relaxed_in": "r²SCAN", "starting_structure": "a calculated one from the Alexandria database"}, "values": {"plasma_frequency_eV": 6.03, "rms_fermi_velocity_1e5_m_per_s": 9.94, "resistivity_times_mean_free_path_1e-16_ohm_m2": 14.2, "lowest_plasma_frequency_eV": 5.26, "highest_plasma_frequency_eV": 6.75, "resistivity_times_mean_free_path_along_best_axis_1e-16_ohm_m2": 11.7, "resistivity_times_mean_free_path_along_worst_axis_1e-16_ohm_m2": 18.3}, "ground_state": {"method": "r²SCAN", "program": "dft", "energy_above_hull_meV_per_atom": 93, "magnetic_order": "none"}, "notes_on_the_results": {"notes": ["The plasma frequency is 6.75 eV along b, 5.99 at 24° from the normal to the ab plane and 5.26 at 17° from [10−1], with a root mean square of 6.03. On their own k-mesh, these sums have 0.25 states per eV and atom at the Fermi level.", "The resistivity times λ is 11.7 × 10⁻¹⁶ Ω m² along b, 14.2 at 23° from [101] and 18.3 at 16° from [10−1], with a harmonic mean of 14.2."]}, "run_times": {"this_property": ["r²SCAN single point with band energies, 8 runs (10 atoms, 240 k-points): from 7 s (bands at 124 k-points) to 29 s (bands at 320 k-points) on 16 vCPUs, summing to 2.0 min.", "BoltzTraP2, band interpolation and Boltzmann transport, 4 runs (10 atoms, 5 bands): from 14 s (124 irreducible k-points) to 45 s (2,431 irreducible k-points) on 4 vCPUs (AMD EPYC), summing to 88 s.", "Together these used 38 vCPU-minutes."]}}